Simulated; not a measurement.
{"reaction": "TiMe(OMe)3 → TiMe(OMe)2 + OMe", "what": "Loss of OMe from trimethoxo(methyl)titanium as a radical, in the gas", "ligands": {"Me": "methyl", "OMe": "methoxo"}, "about": "Each species is calculated as one uncharged molecule in vacuum, in its lowest form found, whatever its form in a real solid, liquid or vapour. Molecules are chosen to fill series, and some have never been made.", "series": ["Loss of OMe from MMe(OMe)3 as a radical, in the gas", "Loss of X from TiMeX3 as a radical, in the gas", "Loss of OMe from Ti(OMe)3Z as a radical, in the gas"], "method": {"program": "The DFT code, in Gaussian basis sets, with all electrons and scalar relativity (X2C).", "structures": "Shapes, conformers and spins were searched with the learned potential OrbMol-v2. The lowest few of each spin were then relaxed in PBE0-D3(BJ), which also gave the harmonic vibrations. That used x2c-TZVPPall on C and H, and the energies' basis on other atoms.", "energies": "Single points on those structures, each with a search for lower electronic states, in x2c-TZVPPall (quadruple zeta from K on) with added diffuse functions, and with no counterpoise correction. Open shells are unrestricted, and so is a singlet where that lowers it. Each species has the spin that is lowest in ωB97M-V, which is the main method. ωB97M(2) is a double hybrid. Its second-order term can fail badly for a partly filled d shell, above all in the first row.", "CCSD(T)": "On restricted Hartree–Fock orbitals, in x2c-TZVPPall, plus MP2's change on going to x2c-QZVPPall with added diffuse functions. Hf to Hg instead have cc-pwCVTZ-PP and cc-pwCVQZ-PP, with core potentials. The valence is correlated, with any shells just under it, and the rest is frozen. It isn't extrapolated to a complete basis.", "thermal_terms": "An ideal gas at 1 bar, of rigid rotors with PBE0-D3(BJ)'s unscaled harmonic vibrations. The entropy of modes under about 100 cm⁻¹ is damped by Grimme's formula. Only one conformer counts, so entropies and free energies of floppy molecules are rough. All the methods share these terms, and the spin–orbit shift.", "charges_and_bond_orders": "Intrinsic charges and spin populations come from the DFT code's own form of intrinsic atomic orbitals, and bond orders are Wiberg–Mayer indices in similar orbitals.", "spin_orbit_coupling": "Only degenerate radicals' first-order lowering is counted, from their PBE0 orbitals, or for a free atom from the DFT code's built-in PBE atom."}, "check_against_measurements": "This reaction counts as unchecked, as the check had too few cases like it. On 30 measured transition metals' bond enthalpies (nearly all to F, Cl or methyl, and none of them to Zr or Hf), ωB97M-V is off by a mean of 18 kJ/mol (4.8%), and passes the marks that were set beforehand.", "check_of_the_search": "Of 139 random reactions that were searched again, with 2.5 times the effort and other random starts, 0 of 263 species and 2 of 32 saddles came out over 4 kJ/mol lower. The largest fall in a barrier was 41 kJ/mol (13%). The reaction enthalpies moved by a mean of 0.1 kJ/mol (0.04%). That leaves out 1 whose repeat hadn't ended.", "doubts": ["Some of these results are doubtful; see the notes after them."], "products_less_reactants": {"enthalpy_at_298_K_kJ_per_mol": {"ωB97M-V": 403.1, "PBE0-D3(BJ)": 402.6, "r²SCAN-D4": 423.8, "ωB97M(2)": 424.9, "CCSD(T)": 433.6}, "agreement": "The 5 values agree on its sign. They span 31 kJ/mol, or 8% of ωB97M-V's.", "its_parts_kJ_per_mol": {"ωB97M-V electronic energy": 419.1, "spin–orbit shift": -0.8, "PBE0-D3(BJ) zero-point energy": -18.1, "heating to 298 K": 2.8}, "PBE0-D3(BJ)_entropy_at_298_K_J_per_mol_K": 186, "ωB97M-V_Gibbs_energy_at_1_bar_kJ_per_mol": {"298 K": 348, "500 K": 308, "700 K": 268}, "D3(BJ)_dispersion's_part_of_PBE0's_value_kJ_per_mol": 9.4}, "the_broken_bond_in_PBE0-D3(BJ)": {"ligand": "OMe", "distances_Å": {"Ti–O": 1.779}, "bond_order": 1.0, "relaxed_force_constant_N_per_m": 372, "ligand's_intrinsic_charge_e": -0.36, "ligand's_Bader_charge_e": -0.58, "electronic_energy_to_part_the_unrelaxed_fragments_kJ_per_mol": 463, "their_relaxation_afterwards_kJ_per_mol": {"the rest": -40, "the ligand": -4}}, "ceilings_on_the_rate": {"method": "A rough ceiling, as no path was searched: the equilibrium constant, times the rate at which the two products would rejoin if every collision of hard spheres 5 Å across did so, and at most kT/h. A barrier to rejoining, a change of spin or the need to line up makes the real rate lower, perhaps by powers of ten. It's the forward rate alone, in the high-pressure limit, so a small molecule at a reactor's pressure can be far slower, and a surface far faster. The rates aren't checked against measurements, and an error of 10 kJ/mol changes one 8-fold at 300 °C. The methods share their entropies, whose error can be tenfold too, and isn't in the spread.", "200 °C": {"log10_of_the_rate_per_s": {"ωB97M-V": -24.7, "PBE0-D3(BJ)": -24.6, "r²SCAN-D4": -27.0, "ωB97M(2)": -27.1, "CCSD(T)": -28.1}, "spread_across_methods_in_powers_of_ten": 3.4, "in_ωB97M-V": {"set_by": "the products' parting", "ΔH_kJ_per_mol": 402, "log10_of_the_prefactor_of_exp(−ΔH/RT)_per_s": 19.7}}, "300 °C": {"log10_of_the_rate_per_s": {"ωB97M-V": -16.9, "PBE0-D3(BJ)": -16.9, "r²SCAN-D4": -18.8, "ωB97M(2)": -18.9, "CCSD(T)": -19.7}, "spread_across_methods_in_powers_of_ten": 2.8, "in_ωB97M-V": {"set_by": "the products' parting", "ΔH_kJ_per_mol": 401, "log10_of_the_prefactor_of_exp(−ΔH/RT)_per_s": 19.7}}, "400 °C": {"log10_of_the_rate_per_s": {"ωB97M-V": -11.4, "PBE0-D3(BJ)": -11.4, "r²SCAN-D4": -13.0, "ωB97M(2)": -13.1, "CCSD(T)": -13.8}, "spread_across_methods_in_powers_of_ten": 2.4, "in_ωB97M-V": {"set_by": "the products' parting", "ΔH_kJ_per_mol": 401, "log10_of_the_prefactor_of_exp(−ΔH/RT)_per_s": 19.7}}}, "species": [{"species": "TiMe(OMe)3", "name": "trimethoxo(methyl)titanium", "formula": "C4H12O3Ti", "spin": "singlet", "starts_relaxed": {"by the learned potential": 32, "by DFT, until clearly higher": 2}, "in_PBE0-D3(BJ)": {"bonds_to_the_centre": [{"ligand": "Me", "count": 1, "distances_Å": {"Ti–C": 2.08}, "bond_order": 0.87, "relaxed_force_constant_N_per_m": 194, "ligand's_intrinsic_charge_e": -0.37}, {"ligand": "OMe", "count": 3, "distances_Å": {"Ti–O": 1.779}, "bond_order": 1.0, "relaxed_force_constant_N_per_m": 372, "ligand's_intrinsic_charge_e": -0.36}], "angles_degrees": {"C–Ti–O": [106], "O–Ti–O": [113]}, "centre's_charge_e": {"intrinsic": 1.45, "Bader": 2.21}, "dipole_moment_D": 1.94, "highest_filled_level_eV": -7.22, "orbital_gap_eV": 6.71, "zero_point_energy_kJ_per_mol": 419.6, "entropy_at_298_K_J_per_mol_K": 493, "strongest_harmonic_infrared_bands_[cm⁻¹,km/mol]": [[672, 302], [1204, 1238], [1242, 170], [3010, 298], [3081, 190]], "atoms_Å": "Ti 0.000 0.000 0.000; C -1.872 -0.077 -0.903; H -2.631 -0.370 -0.173; H -1.866 -0.807 -1.718; H -2.133 0.904 -1.310; C 2.018 1.338 -1.917; O 1.131 0.472 -1.290; H 1.669 1.561 -2.930; H 3.010 0.882 -1.989; H 2.108 2.281 -1.367; C 0.972 -2.855 0.654; O 0.302 -1.639 0.625; H 1.455 -3.000 1.625; H 0.266 -3.677 0.497; H 1.739 -2.905 -0.126; C -0.148 1.635 2.614; O -0.137 1.220 1.288; H 0.666 2.342 2.798; H -0.032 0.787 3.296; H -1.094 2.135 2.842"}}, {"species": "TiMe(OMe)2", "name": "dimethoxo(methyl)titanium", "formula": "C3H9O2Ti", "spin": "doublet", "⟨S²⟩_in_ωB97M-V": 0.752, "starts_relaxed": {"by the learned potential": 32, "by DFT, until clearly higher": 1}, "in_PBE0-D3(BJ)": {"bonds_to_the_centre": [{"ligand": "Me", "count": 1, "distances_Å": {"Ti–C": 2.107}, "bond_order": 0.79, "relaxed_force_constant_N_per_m": 178, "ligand's_intrinsic_charge_e": -0.46}, {"ligand": "OMe", "count": 2, "distances_Å": {"Ti–O": 1.787}, "bond_order": 0.98, "relaxed_force_constant_N_per_m": 406, "ligand's_intrinsic_charge_e": -0.4}], "angles_degrees": {"C–Ti–O": [115, 116], "O–Ti–O": [129]}, "centre's_charge_e": {"intrinsic": 1.26, "Bader": 1.83}, "centre's_intrinsic_spin_population": 1.08, "dipole_moment_D": 1.92, "highest_filled_level_eV": -5.44, "orbital_gap_eV": 4.4, "zero_point_energy_kJ_per_mol": 306.0, "entropy_at_298_K_J_per_mol_K": 446, "strongest_harmonic_infrared_bands_[cm⁻¹,km/mol]": [[658, 150], [1220, 782], [1245, 240], [3010, 215], [3079, 135]], "atoms_Å": "Ti 0.000 0.000 0.000; C -0.937 -0.692 1.756; H -0.396 -0.329 2.638; H -1.955 -0.289 1.814; H -0.997 -1.782 1.814; C 0.932 -2.071 -2.206; O 0.493 -1.245 -1.183; H 1.081 -1.505 -3.131; H 0.200 -2.861 -2.400; H 1.882 -2.543 -1.936; C 0.447 3.112 -0.356; O 0.197 1.773 -0.098; H -0.446 3.598 -0.762; H 1.260 3.227 -1.080; H 0.730 3.632 0.565"}}, {"species": "OMe", "name": "methoxyl radical", "formula": "CH3O", "smiles": "C[O]", "spin": "doublet", "⟨S²⟩_in_ωB97M-V": 0.754}], "notes_on_the_results": {"doubts": ["ωB97M-V's reaction energy is 31 kJ/mol below CCSD(T)'s 450 (both electronic), so the main value is unsure."]}, "run_times": ["search over shapes, conformers and spins, with the learned potential OrbMol-v2, 3 runs (5 to 20 atoms): 16 to 147 s each on 4 vCPUs (AMD EPYC).", "PBE0-D3(BJ) relaxations and vibrations, in the DFT code, 2 runs (15 to 20 atoms): 171 to 351 s each on 8 vCPUs (AMD EPYC).", "single points in four functionals, with PBE0's charges and bond orders, in the DFT code, 2 runs (15 to 20 atoms): 182 to 215 s each on 8 vCPUs (AMD EPYC, Intel Xeon).", "PBE0-D3(BJ) relaxations and vibrations, in the DFT code (5 atoms): 26 s on 4 vCPUs (AMD EPYC).", "single points in four functionals, with PBE0's charges and bond orders, in the DFT code (5 atoms): 17 s on 4 vCPUs (AMD EPYC).", "CCSD(T) in a triple-zeta basis, and MP2 in a quadruple-zeta one, in the DFT code, 2 runs (15 to 20 atoms): 523 to 1,116 s each on 16 vCPUs (AMD EPYC).", "CCSD(T) in a triple-zeta basis, and MP2 in a quadruple-zeta one, in the DFT code (5 atoms): 16 s on 4 vCPUs (AMD EPYC).", "PBE0-D3(BJ) single points of the two unrelaxed fragments, in the DFT code (15 atoms): 22 s on 4 vCPUs (AMD EPYC)."]}